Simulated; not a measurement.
{"formula": "CuMnOSe", "space_group": "P4/nmm", "property": "magnetic ground state among collinear orders", "method": {"name": "r²SCAN", "program": "dft", "known_error": "On insulators without a U in our tests, it told rightly whether a magnet has a net moment or is an antiferromagnet in 124 of 135, missed measured ordered moments by 0.4 μB on average, and gave an order to 9 of 22 that really have none. Its competing phases and elements may have used any of our builds. Put on one zero, their energies agreed within 0.13 meV per atom in nine of ten, but about one magnetic run in fifty ended in another state."}, "notes": ["The moments are spins alone, and a site's is that within a sphere whose radius is about 0.4 of its atom's shortest bond."], "caution": "Some of these results are doubtful; see the notes after them.", "values": {"magnetic_order": "antiferromagnetic", "kind_of_order_is_decided_in_this_method": true, "net_moment_μB_per_formula_unit": 0.0, "site_moments_μB": {"Cu": [0.54, -0.54], "Mn": [4.39, -4.39], "Se": [0.03, -0.03]}, "list_of_orders": [{"order": "the ground state's order (spins opposed in half of the Mn–Mn pairs at 3.62 Å, all at 3.81 Å, none at 5.39 Å and half at 7.47 Å)", "energy_meV_per_magnetic_atom": -64}, {"order": "spins opposed in 1/4 of the Mn–Mn pairs at 3.62 Å, half at 3.81 Å, half at 5.39 Å and 1/4 at 7.47 Å", "energy_meV_per_magnetic_atom": -44}, {"order": "spins opposed in half of the Mn–Mn pairs at 3.62 Å, half at 3.81 Å, all at 5.39 Å and half at 7.47 Å", "energy_meV_per_magnetic_atom": -39}, {"order": "spins opposed in all of the Mn–Mn pairs at 3.62 Å, none at 3.81 Å, none at 5.39 Å and none at 7.47 Å (0.1 μB on Cu)", "energy_meV_per_magnetic_atom": -36}, {"order": "parallel spins (0.1 μB on Cu)", "energy_meV_per_magnetic_atom": 0}]}, "structure": {"origin_choice": 2, "cell": {"a": 3.805, "c": 9.525}, "sites": [["Cu", "2c", 0.25, 0.25, 0.0268], ["Mn", "2c", 0.25, 0.25, 0.6172], ["O", "2a", 0.75, 0.25, 0], ["Se", "2c", 0.25, 0.25, 0.3435]], "relaxed_in": "r²SCAN", "starting_structure": "a calculated one from the Open Quantum Materials Database"}, "ground_state": {"method": "r²SCAN", "program": "dft", "energy_above_hull_meV_per_atom": 424}, "notes_on_the_results": {"notes": ["By their coarse meshes of k-points, the list's energies can be several meV off.", "Spins are opposed in half of the Cu–Cu pairs at 2.74 Å and in half of the Mn–Mn pairs at 3.50 Å. The spins form alternating (110) layers, 2.7 Å apart. The pairs that O or Se bridges at over 140° are Cu–O–Cu at 3.80 Å (165°), all opposed; Mn–Se–Mn at 5.38 Å (164°), all parallel; and Cu–Se–Mn at 5.62 Å (180°), all parallel.", "This is the lowest state found from seven collinear starts. The list's distances and energies, per Cu or Mn atom, are from rougher runs with fewer k-points, on the structure relaxed from parallel spins. With the two compared states relaxed and with the full k-points, this state lies 69 meV per Cu or Mn atom below parallel spins. The list leaves out further states, from −35 up.", "In its magnetic order, a distortion strains the crystal by up to 0.3%, which is averaged out in the structure that is given.", "Without a U, the gap in r²SCAN of a compound with moments on an open d shell can be several times too narrow."]}}